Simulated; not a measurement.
{"formula": "Na2Yb2B2TeO10", "space_group": "P2_1/c", "property": "band gap", "method": {"name": "HSE06, without phonons or spin–orbit coupling", "program": "dft", "known_error": "We have no test on such magnets, and in our tests on 44 magnetic insulators of 3d metals HSE06 missed the measured gap by 0.7 eV on average."}, "notes": ["Spin–orbit coupling, which is left out, splits a partly filled f shell, and may change this gap markedly.", "Coordinates of k are in the reciprocal axes of the conventional cell.", "The remaining notes are on the crystal's structure and ground state.", "r²SCAN binds trivalent Yb too weakly, by about 0.6 eV for each Yb atom beyond its usual error, and divalent YbCl₂ by 0.4, in our tests against measurement. It also puts Yb's filled 4f levels too high, which narrows the gap of a compound of divalent Yb or closes it.", "r²SCAN can choose the wrong magnetic order, or give one to a crystal that really has none."], "caution": "The crystal's structure or ground state is in some doubt; see the notes after the results.", "structure": {"cell": {"a": 6.252, "b": 9.85, "c": 6.671, "beta": 103.67}, "sites": [["Na", "4e", 0.4164, 0.1108, 0.8317], ["Yb", "4e", 0.1252, 0.6662, 0.0236], ["B", "4e", 0.3386, 0.1001, 0.372], ["Te", "2a", 0, 0, 0], ["O", "4e", 0.006, 0.1512, 0.8214], ["O", "4e", 0.1628, 0.6166, 0.3637], ["O", "4e", 0.1982, 0.0612, 0.4906], ["O", "4e", 0.2922, 0.0623, 0.1619], ["O", "4e", 0.4777, 0.6725, 0.0527]], "relaxed_in": "r²SCAN", "starting_structure": "a measured one from the Crystallography Open Database"}, "values": {"band_gap_eV": 4.85, "gap_type": "indirect, but nearly direct", "valence_top_at": "zone-boundary point k = (0, 0.5, 0.5)", "conduction_bottom_at": "Γ", "least_direct_gap_eV": 4.86, "least_direct_gap_at": "zone-boundary point k = (0, 0.5, 0.5)", "band_gap_with_spin_orbit_eV": null}, "ground_state": {"method": "r²SCAN", "program": "dft", "energy_above_hull_meV_per_atom": 0, "band_gap_eV": 1.03, "band_gap_with_spin_orbit_eV": 0.81, "magnetic_order": "antiferromagnetic"}, "notes_on_the_results": {"notes": ["HSE06 with spin–orbit coupling isn't set up here for magnets. The change that the coupling makes in r²SCAN would leave a gap of 4.63 eV, but what it does to this partly filled shell there needn't hold in HSE06.", "The remaining notes are on the crystal's structure and ground state.", "The ground state's band edges weren't searched for again with spin–orbit coupling, so its gap with that may be too wide."]}, "run_times": {"this_property": ["HSE06 single point with band energies (34 atoms, 20 k-points, bands at 8 k-points, spin-polarised): 37 min on 16 vCPUs (AMD EPYC)."]}}